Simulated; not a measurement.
{"formula": "NaBeVSe3", "space_group": "Cmcm", "property": "magnetocrystalline anisotropy and orbital moments", "method": {"name": "r²SCAN with spin–orbit coupling, in the projected form, by second variation, summed by tetrahedra, without the spins' canting", "program": "dft", "known_error": "On 20 ferromagnetic metals in our tests, given their measured structures and orders, it had the measured easy direction for 16 and the anisotropy constant within a factor of two for 10, but another order can reverse its sign. r²SCAN has no unique form for spins that can tilt. On 60 random magnets with small cells, in the DFT code but with smearing, older PAW data and coarser k-meshes, the spin–orbit part in its multicollinear form, which we trust less, differed from the projected form's by a median of 21%, and had the other sign for 6."}, "notes": ["These values belong to the calculated collinear order, which may well not be the real one, and another order would have others.", "The anisotropy is for 0 K, and includes the dipolar energy. We haven't tested the orbital moments against measurements.", "An element's sites are numbered as they come in the structure.", "The remaining notes are on the crystal's structure and ground state.", "r²SCAN can give a metal moments that are too large, or that the real one lacks, and can choose the wrong order."], "caution": "The crystal's structure or ground state is in some doubt; see the notes after the results.", "structure": {"cell": {"a": 3.655, "b": 13.298, "c": 10.04}, "sites": [["Na", "4c", 0, 0.2523, 0.25], ["Be", "4c", 0, 0.5339, 0.25], ["V", "4a", 0, 0, 0], ["Se", "4c", 0, 0.9322, 0.25], ["Se", "8f", 0, 0.3737, 0.5649]], "relaxed_in": "r²SCAN", "starting_structure": "a calculated one from the Open Quantum Materials Database"}, "values": {"anisotropy_constant_MJ_per_m3": 0.084, "anisotropy_energy_meV_per_magnetic_atom": 0.064, "easy_axis": "a", "hard_axis": "c", "direction_is_clear_of_the_k_point_error": true, "spin_magnetisation_T": 0.19, "orbital_moments_μB": {"spins along a": {"V": -0.033, "Se2": 0.004}, "spins along b": {"V": -0.02, "Se2": 0.006}}}, "ground_state": {"method": "r²SCAN", "program": "dft", "energy_above_hull_meV_per_atom": 53, "magnetic_order": "ferromagnetic", "kind_of_order_is_decided_in_this_method": false}, "notes_on_the_results": {"notes": ["Spin–orbit coupling is added to the collinear state by second variation. In r²SCAN the spin moments within atomic spheres are V 1.84, Se2 −0.03 μB.", "The easiest direction is a. Spins along b cost 0.064 meV per magnetic atom more, and along c, the hardest, 0.431. The barrier between the first two is K = 0.084 MJ/m³, to within about 0.005 from the k-points and how they are summed.", "In meV per magnetic atom, the energy along b less that along a is made of +0.044 from spin–orbit coupling in second variation with smearing, +0.008 from removing the smearing and +0.013 from the dipolar fields between the atoms (without a sample's shape). Half the change in each element's spin–orbit energy is Na +0.000, Be +0.000, V +0.045, Se −0.006. That splits what two elements cause together equally between them, and would add up to the first part if second order were exact.", "Orbital moments are means over a site's atoms, projected on orthogonalised (Löwdin) atomic orbitals, in second variation, and positive where parallel to the atom's spin.", "The anisotropy field 2|K|/M would be 1.11 T and the hardness 1.70, but no field, magnetic hardness or energy product is given as a value where μ₀M is under 0.2 T.", "The dipolar part is summed over the spin density of the run without spin–orbit coupling. It leaves out each atom's field on itself, taking an atom to be all the points that lie nearest to it. With touching spheres as the atoms, it would be +0.012 meV per magnetic atom, in place of +0.013.", "In its projected form, r²SCAN sees the spin density only along the direction that is being tested, so a tilt of the spins away from that direction has no exchange field. Symmetry lets the spins cant when they lie along some of these directions. The projected form leaves out the energy of that canting, which can exceed the whole anisotropy, and reverse its sign.", "The finest k-mesh has 1,536 points. The directions' energies are summed on it by tetrahedra, which have no smearing but converge more slowly with the k-mesh. The density, the spin and orbital moments and the elements' shares have a Gaussian smearing of 0.1 eV. The PAW data and the cutoff, of 495 eV, are the defaults of the DFT code.", "The remaining notes are on the crystal's structure and ground state.", "The magnetic order is undecided, since the lowest states are too close to rank with confidence.", "The ground state's bands, in r²SCAN, touch or overlap only slightly, and that functional can close a real gap."]}, "run_times": {"this_property": ["r²SCAN single point (12 atoms, 192 k-points, spin-polarised): 2.4 min on 8 vCPUs (Intel Xeon).", "NumPy and SciPy, dipolar sum over the spin density: 7 s on 8 vCPUs (Intel Xeon).", "r²SCAN single point with force-theorem magnetic anisotropy, continued from the converged state, 2 runs (12 atoms, 192 k-points, spin-polarised): 2.4 min and 3.0 min (1,536-point k-mesh for the non-self-consistent bands) on 8 vCPUs (Intel Xeon).", "Together these used 64 vCPU-minutes."]}}